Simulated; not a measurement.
{"series": "A free film of tetragonal (P4₂/nmc) HfO2 with (110) faces, 6 layers of cations thick, at its crystal's own lattice, with n × (H2O taken up) on each face of the cell", "what_changes": "the number n", "about": "These values are gathered from the members' own records, and the series may have further members that aren't given here. A pair of members is compared in the methods that have both. The methods disagree on it if two put it in opposite orders, each by more than any stated margin, and it's otherwise too close to tell if one is within that margin. Signs are counted likewise. A percentage is null where the mean size is within the margin. Agreement between methods doesn't show that they're right.", "quantities": [{"quantity": "the mean surface energy of its two faces, against free H2O at 0 K, in J/m²", "methods_and_checks": ["Single points, in VASP unless another code is named, on r²SCAN+rVV10 structures that the learned potential PET-MAD searched, at 0 K with static nuclei. One-shot HSE06 is HSE06's energy and levels on r²SCAN+rVV10's orbitals, without self-consistency. r²SCAN+rVV10's adsorption energies of water, with no vibrations, against 10 heats measured on oxides' powders: 39% off on average (our mark is 25%), and 10 are too large in size; the changes between them are 59% off (mark 50%), and 26 of 33 go the right way. This missed our marks. r²SCAN+rVV10's adsorption energies of water and ammonia, with no vibrations, against 6 from thermal desorption off single faces of TiO2 and MgO: 24% off on average (our mark is 25%), and 5 are too large in size; the changes between them are 40% off (mark 50%), and 6 of 6 go the right way. This met our marks. r²SCAN+rVV10's surface energies with water, against 7 measured on powders: 62% off on average (our mark is 25%), and 0 are too large in size; the changes between them are 92% off (mark 50%), and 13 of 17 go the right way. This missed our marks. A search with twice the effort, from another seed, found a lower form, by over 0.02 J/m², in 3 of 34 films with an ending or moved ions that keep their phase. The largest gain was 0.09 J/m², or 8% of their mean surface energy. The records give the forms so found, but a film with no such start may have missed as much."], "members": [{"member": "n = 1", "note": "A film that we count as having left this phase is 0.74 J/m² lower in r²SCAN+rVV10. Any faces with which it leaves its phase are passed over, so its faces needn't be those that it has at other thicknesses.", "r²SCAN+rVV10": 0.947, "r²SCAN": 0.779, "PBEsol": 0.72, "LDA": 0.71, "one-shot HSE06": 0.767, "HSE06": 0.763}, {"member": "n = 2", "note": "A film that we count as having left this phase is 0.10 J/m² lower in r²SCAN+rVV10. Any faces with which it leaves its phase are passed over, so its faces needn't be those that it has at other thicknesses.", "r²SCAN+rVV10": -0.247, "r²SCAN": -0.283, "PBEsol": -0.329, "LDA": -0.677, "one-shot HSE06": -0.136, "HSE06": -0.139}, {"member": "n = 3", "note": "Some of its molecules are on no cation, and its levels depend on how those are turned, so they aren't compared.", "r²SCAN+rVV10": -0.641, "r²SCAN": -0.613, "PBEsol": -0.685, "LDA": -1.181, "one-shot HSE06": -0.396, "HSE06": -0.403}, {"member": "n = 4", "note": "Some of its molecules are on no cation, and its levels depend on how those are turned, so they aren't compared.", "r²SCAN+rVV10": -1.191, "r²SCAN": -1.089, "PBEsol": -1.216, "LDA": -1.925, "one-shot HSE06": -0.794, "HSE06": -0.806}], "agreement": {"margin": 0.02, "all methods": {"on_each_member's_sign": {"agree": 4, "disagree": 0}, "on_each_pair's_order": {"agree": 6, "disagree": 0}}, "r²SCAN against r²SCAN+rVV10": {"on_each_member's_sign": {"agree": 4, "disagree": 0}, "on_each_pair's_order": {"agree": 6, "disagree": 0}, "mean_difference": -0.0185, "mean_absolute_difference_as_percent_of_the_mean_size": 11.0, "mean_absolute_difference_in_changes_between_members_as_percent_of_their_mean_size": 12.8}, "PBEsol against r²SCAN+rVV10": {"on_each_member's_sign": {"agree": 4, "disagree": 0}, "on_each_pair's_order": {"agree": 6, "disagree": 0}, "mean_difference": -0.0945, "mean_absolute_difference_as_percent_of_the_mean_size": 12.5, "mean_absolute_difference_in_changes_between_members_as_percent_of_their_mean_size": 9.5}, "LDA against r²SCAN+rVV10": {"on_each_member's_sign": {"agree": 4, "disagree": 0}, "on_each_pair's_order": {"agree": 6, "disagree": 0}, "mean_difference": -0.485, "mean_absolute_difference_as_percent_of_the_mean_size": 64.1, "mean_absolute_difference_in_changes_between_members_as_percent_of_their_mean_size": 23.5}, "one-shot HSE06 against r²SCAN+rVV10": {"on_each_member's_sign": {"agree": 4, "disagree": 0}, "on_each_pair's_order": {"agree": 6, "disagree": 0}, "mean_difference": 0.143, "mean_absolute_difference_as_percent_of_the_mean_size": 30.8, "mean_absolute_difference_in_changes_between_members_as_percent_of_their_mean_size": 27.4}, "HSE06 against r²SCAN+rVV10": {"on_each_member's_sign": {"agree": 4, "disagree": 0}, "on_each_pair's_order": {"agree": 6, "disagree": 0}, "mean_difference": 0.137, "mean_absolute_difference_as_percent_of_the_mean_size": 30.2, "mean_absolute_difference_in_changes_between_members_as_percent_of_their_mean_size": 27.0}}}, {"quantity": "the film's energy over the compound's usual crystal, against free H2O at 0 K, in meV per cation", "methods_and_checks": ["Single points, in VASP unless another code is named, on r²SCAN+rVV10 structures that the learned potential PET-MAD searched, at 0 K with static nuclei. One-shot HSE06 is HSE06's energy and levels on r²SCAN+rVV10's orbitals, without self-consistency. r²SCAN+rVV10's adsorption energies of water, with no vibrations, against 10 heats measured on oxides' powders: 39% off on average (our mark is 25%), and 10 are too large in size; the changes between them are 59% off (mark 50%), and 26 of 33 go the right way. This missed our marks. r²SCAN+rVV10's adsorption energies of water and ammonia, with no vibrations, against 6 from thermal desorption off single faces of TiO2 and MgO: 24% off on average (our mark is 25%), and 5 are too large in size; the changes between them are 40% off (mark 50%), and 6 of 6 go the right way. This met our marks. r²SCAN+rVV10's surface energies with water, against 7 measured on powders: 62% off on average (our mark is 25%), and 0 are too large in size; the changes between them are 92% off (mark 50%), and 13 of 17 go the right way. This missed our marks. A search with twice the effort, from another seed, found a lower form, by over 0.02 J/m², in 3 of 34 films with an ending or moved ions that keep their phase. The largest gain was 0.09 J/m², or 8% of their mean surface energy. The records give the forms so found, but a film with no such start may have missed as much."], "members": [{"member": "n = 1", "note": "A film that we count as having left this phase is 0.74 J/m² lower in r²SCAN+rVV10. Any faces with which it leaves its phase are passed over, so its faces needn't be those that it has at other thicknesses.", "r²SCAN+rVV10": 383.9, "r²SCAN": 358.2, "PBEsol": 329.5, "LDA": 306.6, "one-shot HSE06": 362.9, "HSE06": 361.1}, {"member": "n = 2", "note": "A film that we count as having left this phase is 0.10 J/m² lower in r²SCAN+rVV10. Any faces with which it leaves its phase are passed over, so its faces needn't be those that it has at other thicknesses.", "r²SCAN+rVV10": 61.0, "r²SCAN": 70.9, "PBEsol": 45.9, "LDA": -68.5, "one-shot HSE06": 118.8, "HSE06": 117.1}, {"member": "n = 3", "note": "Some of its molecules are on no cation, and its levels depend on how those are turned, so they aren't compared.", "r²SCAN+rVV10": -45.6, "r²SCAN": -18.4, "PBEsol": -50.4, "LDA": -204.9, "one-shot HSE06": 48.2, "HSE06": 45.7}, {"member": "n = 4", "note": "Some of its molecules are on no cation, and its levels depend on how those are turned, so they aren't compared.", "r²SCAN+rVV10": -194.5, "r²SCAN": -147.0, "PBEsol": -194.0, "LDA": -406.2, "one-shot HSE06": -59.2, "HSE06": -63.2}], "agreement": {"margin": 3.0, "all methods": {"on_each_member's_sign": {"agree": 2, "disagree": 2}, "on_each_pair's_order": {"agree": 6, "disagree": 0}}, "r²SCAN against r²SCAN+rVV10": {"on_each_member's_sign": {"agree": 4, "disagree": 0}, "on_each_pair's_order": {"agree": 6, "disagree": 0}, "mean_difference": 14.7, "mean_absolute_difference_as_percent_of_the_mean_size": 16.1, "mean_absolute_difference_in_changes_between_members_as_percent_of_their_mean_size": 12.9}, "PBEsol against r²SCAN+rVV10": {"on_each_member's_sign": {"agree": 4, "disagree": 0}, "on_each_pair's_order": {"agree": 6, "disagree": 0}, "mean_difference": -18.4, "mean_absolute_difference_as_percent_of_the_mean_size": 10.9, "mean_absolute_difference_in_changes_between_members_as_percent_of_their_mean_size": 9.5}, "LDA against r²SCAN+rVV10": {"on_each_member's_sign": {"agree": 3, "disagree": 1}, "on_each_pair's_order": {"agree": 6, "disagree": 0}, "mean_difference": -144.0, "mean_absolute_difference_as_percent_of_the_mean_size": 84.4, "mean_absolute_difference_in_changes_between_members_as_percent_of_their_mean_size": 23.5}, "one-shot HSE06 against r²SCAN+rVV10": {"on_each_member's_sign": {"agree": 3, "disagree": 1}, "on_each_pair's_order": {"agree": 6, "disagree": 0}, "mean_difference": 66.5, "mean_absolute_difference_as_percent_of_the_mean_size": 44.9, "mean_absolute_difference_in_changes_between_members_as_percent_of_their_mean_size": 27.4}, "HSE06 against r²SCAN+rVV10": {"on_each_member's_sign": {"agree": 3, "disagree": 1}, "on_each_pair's_order": {"agree": 6, "disagree": 0}, "mean_difference": 64.0, "mean_absolute_difference_as_percent_of_the_mean_size": 44.0, "mean_absolute_difference_in_changes_between_members_as_percent_of_their_mean_size": 27.0}}}, {"quantity": "the film's gap, in eV", "methods_and_checks": ["Single points, in VASP unless another code is named, on r²SCAN+rVV10 structures that the learned potential PET-MAD searched, at 0 K with static nuclei. One-shot HSE06 is HSE06's energy and levels on r²SCAN+rVV10's orbitals, without self-consistency. The crystals' ionisation energies in HSE06, one-shot or self-consistent, against 9 from photoemission on oxides and GaN: 7% off on average (our mark is 10%), and 3 are too large in size; the changes between them are 71% off (mark 50%), and 24 of 27 go the right way. This missed our marks. A search with twice the effort, from another seed, found a lower form, by over 0.02 J/m², in 3 of 34 films with an ending or moved ions that keep their phase. The largest gain was 0.09 J/m², or 8% of their mean surface energy. The records give the forms so found, but a film with no such start may have missed as much. With hydrogen on the faces, the levels depend on which of several nearly tied arrangements is lowest. In 33 of our first 94 watered films with several forms, those within 0.1 eV of each other differed by over 0.5 eV in the vacuum's step, and by up to 1.9 eV, or 30% of an ionisation energy. One-shot gaps are wider than self-consistent ones by 10% in TiO2, 32% in CeO2, and within 5% of them in our other compounds that had both."], "members": [{"member": "n = 1", "note": "A film that we count as having left this phase is 0.74 J/m² lower in r²SCAN+rVV10. Any faces with which it leaves its phase are passed over, so its faces needn't be those that it has at other thicknesses.", "r²SCAN+rVV10": 4.61, "one-shot HSE06": 5.85, "HSE06": 5.71}, {"member": "n = 2", "note": "A film that we count as having left this phase is 0.10 J/m² lower in r²SCAN+rVV10. Any faces with which it leaves its phase are passed over, so its faces needn't be those that it has at other thicknesses.", "r²SCAN+rVV10": 5.18, "one-shot HSE06": 6.03, "HSE06": 5.92}, {"member": "n = 3", "note": "Some of its molecules are on no cation, and its levels depend on how those are turned, so they aren't compared."}, {"member": "n = 4", "note": "Some of its molecules are on no cation, and its levels depend on how those are turned, so they aren't compared."}], "agreement": {"margin": 0.05, "all methods": {"on_each_member's_sign": {"agree": 2, "disagree": 0}, "on_each_pair's_order": {"agree": 1, "disagree": 0}}, "one-shot HSE06 against r²SCAN+rVV10": {"on_each_member's_sign": {"agree": 2, "disagree": 0}, "on_each_pair's_order": {"agree": 1, "disagree": 0}, "mean_difference": 1.04, "mean_absolute_difference_as_percent_of_the_mean_size": 21.3, "mean_absolute_difference_in_changes_between_members_as_percent_of_their_mean_size": 68.4}, "HSE06 against r²SCAN+rVV10": {"on_each_member's_sign": {"agree": 2, "disagree": 0}, "on_each_pair's_order": {"agree": 1, "disagree": 0}, "mean_difference": 0.92, "mean_absolute_difference_as_percent_of_the_mean_size": 18.8, "mean_absolute_difference_in_changes_between_members_as_percent_of_their_mean_size": 63.2}}}, {"quantity": "the crystal's ionisation energy through the film's faces, as their mean, in eV", "methods_and_checks": ["Single points, in VASP unless another code is named, on r²SCAN+rVV10 structures that the learned potential PET-MAD searched, at 0 K with static nuclei. One-shot HSE06 is HSE06's energy and levels on r²SCAN+rVV10's orbitals, without self-consistency. The crystals' ionisation energies in HSE06, one-shot or self-consistent, against 9 from photoemission on oxides and GaN: 7% off on average (our mark is 10%), and 3 are too large in size; the changes between them are 71% off (mark 50%), and 24 of 27 go the right way. This missed our marks. A search with twice the effort, from another seed, found a lower form, by over 0.02 J/m², in 3 of 34 films with an ending or moved ions that keep their phase. The largest gain was 0.09 J/m², or 8% of their mean surface energy. The records give the forms so found, but a film with no such start may have missed as much. With hydrogen on the faces, the levels depend on which of several nearly tied arrangements is lowest. In 33 of our first 94 watered films with several forms, those within 0.1 eV of each other differed by over 0.5 eV in the vacuum's step, and by up to 1.9 eV, or 30% of an ionisation energy. One-shot gaps are wider than self-consistent ones by 10% in TiO2, 32% in CeO2, and within 5% of them in our other compounds that had both."], "members": [{"member": "n = 1", "note": "A film that we count as having left this phase is 0.74 J/m² lower in r²SCAN+rVV10. Any faces with which it leaves its phase are passed over, so its faces needn't be those that it has at other thicknesses.", "r²SCAN+rVV10": 7.32, "one-shot HSE06": 8.03, "HSE06": 8.05}, {"member": "n = 2", "note": "A film that we count as having left this phase is 0.10 J/m² lower in r²SCAN+rVV10. Any faces with which it leaves its phase are passed over, so its faces needn't be those that it has at other thicknesses.", "r²SCAN+rVV10": 5.95, "one-shot HSE06": 6.66, "HSE06": 6.65}, {"member": "n = 3", "note": "Some of its molecules are on no cation, and its levels depend on how those are turned, so they aren't compared."}, {"member": "n = 4", "note": "Some of its molecules are on no cation, and its levels depend on how those are turned, so they aren't compared."}], "agreement": {"margin": 0.05, "all methods": {"on_each_member's_sign": {"agree": 2, "disagree": 0}, "on_each_pair's_order": {"agree": 1, "disagree": 0}}, "one-shot HSE06 against r²SCAN+rVV10": {"on_each_member's_sign": {"agree": 2, "disagree": 0}, "on_each_pair's_order": {"agree": 1, "disagree": 0}, "mean_difference": 0.71, "mean_absolute_difference_as_percent_of_the_mean_size": 10.7, "mean_absolute_difference_in_changes_between_members_as_percent_of_their_mean_size": 0.0}, "HSE06 against r²SCAN+rVV10": {"on_each_member's_sign": {"agree": 2, "disagree": 0}, "on_each_pair's_order": {"agree": 1, "disagree": 0}, "mean_difference": 0.715, "mean_absolute_difference_as_percent_of_the_mean_size": 10.8, "mean_absolute_difference_in_changes_between_members_as_percent_of_their_mean_size": 2.2}}}, {"quantity": "the energy of the change from the bare film, against free H2O at 0 K, in eV for each (H2O taken up)", "methods_and_checks": ["Single points, in VASP unless another code is named, on r²SCAN+rVV10 structures that the learned potential PET-MAD searched, at 0 K with static nuclei. One-shot HSE06 is HSE06's energy and levels on r²SCAN+rVV10's orbitals, without self-consistency. r²SCAN+rVV10's adsorption energies of water, with no vibrations, against 10 heats measured on oxides' powders: 39% off on average (our mark is 25%), and 10 are too large in size; the changes between them are 59% off (mark 50%), and 26 of 33 go the right way. This missed our marks. r²SCAN+rVV10's adsorption energies of water and ammonia, with no vibrations, against 6 from thermal desorption off single faces of TiO2 and MgO: 24% off on average (our mark is 25%), and 5 are too large in size; the changes between them are 40% off (mark 50%), and 6 of 6 go the right way. This met our marks. r²SCAN+rVV10's surface energies with water, against 7 measured on powders: 62% off on average (our mark is 25%), and 0 are too large in size; the changes between them are 92% off (mark 50%), and 13 of 17 go the right way. This missed our marks. A search with twice the effort, from another seed, found a lower form, by over 0.02 J/m², in 3 of 34 films with an ending or moved ions that keep their phase. The largest gain was 0.09 J/m², or 8% of their mean surface energy. The records give the forms so found, but a film with no such start may have missed as much."], "members": [{"member": "n = 1", "note": "A film that we count as having left this phase is 0.74 J/m² lower in r²SCAN+rVV10. Any faces with which it leaves its phase are passed over, so its faces needn't be those that it has at other thicknesses.", "r²SCAN+rVV10": -2.173, "r²SCAN": -1.982, "PBEsol": -1.955, "LDA": -2.506, "one-shot HSE06": -1.784, "HSE06": -1.784}, {"member": "n = 2", "note": "A film that we count as having left this phase is 0.10 J/m² lower in r²SCAN+rVV10. Any faces with which it leaves its phase are passed over, so its faces needn't be those that it has at other thicknesses.", "r²SCAN+rVV10": -2.055, "r²SCAN": -1.853, "PBEsol": -1.828, "LDA": -2.378, "one-shot HSE06": -1.624, "HSE06": -1.624}, {"member": "n = 3", "note": "Some of its molecules are on no cation, and its levels depend on how those are turned, so they aren't compared.", "r²SCAN+rVV10": -1.583, "r²SCAN": -1.414, "PBEsol": -1.411, "LDA": -1.858, "one-shot HSE06": -1.224, "HSE06": -1.225}, {"member": "n = 4", "note": "Some of its molecules are on no cation, and its levels depend on how those are turned, so they aren't compared.", "r²SCAN+rVV10": -1.411, "r²SCAN": -1.253, "PBEsol": -1.274, "LDA": -1.695, "one-shot HSE06": -1.079, "HSE06": -1.082}], "agreement": {"margin": 0.03, "all methods": {"on_each_member's_sign": {"agree": 4, "disagree": 0}, "on_each_pair's_order": {"agree": 6, "disagree": 0}}, "r²SCAN against r²SCAN+rVV10": {"on_each_member's_sign": {"agree": 4, "disagree": 0}, "on_each_pair's_order": {"agree": 6, "disagree": 0}, "mean_difference": 0.18, "mean_absolute_difference_as_percent_of_the_mean_size": 10.0, "mean_absolute_difference_in_changes_between_members_as_percent_of_their_mean_size": 5.6}, "PBEsol against r²SCAN+rVV10": {"on_each_member's_sign": {"agree": 4, "disagree": 0}, "on_each_pair's_order": {"agree": 6, "disagree": 0}, "mean_difference": 0.189, "mean_absolute_difference_as_percent_of_the_mean_size": 10.4, "mean_absolute_difference_in_changes_between_members_as_percent_of_their_mean_size": 11.5}, "LDA against r²SCAN+rVV10": {"on_each_member's_sign": {"agree": 4, "disagree": 0}, "on_each_pair's_order": {"agree": 6, "disagree": 0}, "mean_difference": -0.304, "mean_absolute_difference_as_percent_of_the_mean_size": 16.8, "mean_absolute_difference_in_changes_between_members_as_percent_of_their_mean_size": 7.7}, "one-shot HSE06 against r²SCAN+rVV10": {"on_each_member's_sign": {"agree": 4, "disagree": 0}, "on_each_pair's_order": {"agree": 6, "disagree": 0}, "mean_difference": 0.378, "mean_absolute_difference_as_percent_of_the_mean_size": 20.9, "mean_absolute_difference_in_changes_between_members_as_percent_of_their_mean_size": 11.9}, "HSE06 against r²SCAN+rVV10": {"on_each_member's_sign": {"agree": 4, "disagree": 0}, "on_each_pair's_order": {"agree": 6, "disagree": 0}, "mean_difference": 0.377, "mean_absolute_difference_as_percent_of_the_mean_size": 20.9, "mean_absolute_difference_in_changes_between_members_as_percent_of_their_mean_size": 12.2}}}, {"quantity": "the mean surface stress, in N/m", "methods_and_checks": ["Single points, in VASP unless another code is named, on r²SCAN+rVV10 structures that the learned potential PET-MAD searched, at 0 K with static nuclei. One-shot HSE06 is HSE06's energy and levels on r²SCAN+rVV10's orbitals, without self-consistency. It hasn't been checked against measurements. A search with twice the effort, from another seed, found a lower form, by over 0.02 J/m², in 3 of 34 films with an ending or moved ions that keep their phase. The largest gain was 0.09 J/m², or 8% of their mean surface energy. The records give the forms so found, but a film with no such start may have missed as much."], "members": [{"member": "n = 1", "note": "A film that we count as having left this phase is 0.74 J/m² lower in r²SCAN+rVV10. Any faces with which it leaves its phase are passed over, so its faces needn't be those that it has at other thicknesses.", "r²SCAN+rVV10": 1.24}, {"member": "n = 2", "note": "A film that we count as having left this phase is 0.10 J/m² lower in r²SCAN+rVV10. Any faces with which it leaves its phase are passed over, so its faces needn't be those that it has at other thicknesses.", "r²SCAN+rVV10": -0.42}, {"member": "n = 3", "note": "Some of its molecules are on no cation, and its levels depend on how those are turned, so they aren't compared.", "r²SCAN+rVV10": -0.32}, {"member": "n = 4", "note": "Some of its molecules are on no cation, and its levels depend on how those are turned, so they aren't compared.", "r²SCAN+rVV10": -0.18}]}]}